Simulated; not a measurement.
{"formula": "Cs3RbMg2Pb2", "space_group": "Pm", "property": "relaxed structure and formation energy", "method": {"name": "r²SCAN", "program": "our DFT code", "known_error": "On alloys and other crystals with few anions or none in our tests, it missed measured formation enthalpies by 0.05 eV per atom and volumes by 1.5% on average. Its competing phases and elements may have used any of our builds. Put on one zero, their energies agreed within 0.13 meV per atom in nine of ten, but about one magnetic run in fifty ended in another state."}, "notes": ["A learned potential took the relaxation's first steps, and DFT finished it. No distortion of lower symmetry was looked for, except any that an order of spins or orbitals brings, so the crystal may be unstable against one.", "The values with spin–orbit coupling rest on a further run, with no atom moved. All the others leave it out. In our tests on six compounds, our DFT code and VASP differed by 0.01 eV per atom on average in the coupling's effect on the formation energy.", "The hull is built from a list of measured and predicted phases of these elements, in the same method. Most of those were relaxed by a learned potential and then loosely by DFT, which in a few left the potential's cell as it was.", "Without spin–orbit coupling, which lowers free atoms of Tl, Pb, Bi and Po, the cohesive energy is too high.", "A label such as Cs1 counts that element's sites, in the structure's order.", "The formation energy is relative to bcc Cs, bcc Rb, hcp Mg and fcc Pb.", "Our list of phases has no other structure of this formula, so none was compared.", "Its two gaps alone don't show whether spin–orbit coupling has inverted the bands.", "Without spin–orbit coupling, the gap in r²SCAN of a compound of Pb, Bi or Po can be far wider than the real one, as it is in PbTe and Bi₂Te₃.", "With spin–orbit coupling a gap in r²SCAN is usually too narrow, unless the bands are inverted, so it needn't be nearer the real one than the gap without."], "caution": "Some of these results are doubtful; see the notes after them.", "structure": {"cell": {"a": 7.485, "b": 6.923, "c": 7.697, "beta": 105.99}, "sites": [["Cs", "1a", 0, 0, 0], ["Cs", "1a", 0.3412, 0, 0.6681], ["Cs", "1b", 0.0759, 0.5, 0.3855], ["Rb", "1b", 0.7326, 0.5, 0.7173], ["Mg", "2c", 0.5392, 0.2495, 0.1968], ["Pb", "1a", 0.781, 0, 0.4456], ["Pb", "1b", 0.3051, 0.5, 0.9418]], "relaxed_in": "r²SCAN", "before_relaxation": {"source": "a calculated one from the Open Quantum Materials Database", "space_group": "Pm", "cell": {"a": 7.552, "b": 6.937, "c": 7.607, "beta": 105.48}, "sites": [["Cs", "1a", 0, 0, 0], ["Cs", "1a", 0.3439, 0, 0.6609], ["Cs", "1b", 0.0637, 0.5, 0.38], ["Rb", "1b", 0.7184, 0.5, 0.719], ["Mg", "2c", 0.533, 0.2501, 0.1926], ["Pb", "1a", 0.7825, 0, 0.4435], ["Pb", "1b", 0.2896, 0.5, 0.9361]]}}, "values": {"formation_energy_eV_per_atom": -0.239, "energy_above_hull_meV_per_atom": 2, "cohesive_energy_eV_per_atom": 1.72, "band_gap_eV": 0.33, "gap_is_direct": false, "least_direct_gap_eV": 0.35, "density_g_per_cm3": 4.1, "volume_Å3_per_atom": 47.93, "magnetic_order": "none", "formation_energy_with_spin_orbit_eV_per_atom": -0.258, "band_gap_with_spin_orbit_eV": 0.2, "least_direct_gap_with_spin_orbit_eV": 0.44, "dimensions_of_bonding": 3, "is_polar": true, "nearest_neighbours_Å": {"Mg–Pb": 2.83, "Rb–Pb": 4.03, "Cs–Pb": 4.07, "Cs–Cs": 4.08, "Cs–Rb": 4.09}, "neighbours": {"Cs1": "5 Cs at 4.08 to 5.07 Å, 4 Pb (1 at 4.13, 1 at 4.19 and 2 at 4.24 Å), 4 Mg (2 at 4.27 and 2 at 4.48 Å) and 2 Rb at 4.28 Å", "Cs2": "4 Pb (1 at 4.07, 2 at 4.10 and 1 at 4.11 Å), 5 Cs (3 at 4.08 to 4.28 and 2 at 4.89 to 5.07 Å), 4 Mg (2 at 4.29 and 2 at 4.62 Å) and 2 Rb at 4.48 Å", "Cs3": "3 Rb (1 at 4.09, 1 at 4.87 and 1 at 5.08 Å), 4 Pb (1 at 4.15, 2 at 4.20 and 1 at 4.22 Å), 4 Mg (2 at 4.25 and 2 at 4.46 Å) and 4 Cs (2 at 4.28 and 2 at 4.49 Å)", "Rb": "4 Pb (1 at 4.03, 2 at 4.11 and 1 at 4.16 Å), 7 Cs at 4.09 to 5.08 Å and 4 Mg (2 at 4.24 and 2 at 4.66 Å)", "Mg": "2 Pb at 2.83 Å (178° apart), 2 Mg at 3.45 and 3.47 Å, 1 Rb at 4.24 Å and 6 Cs at 4.25 to 4.62 Å", "Pb1 and Pb2": "2 Mg at 2.83 Å (75° apart), 6 Cs at 4.07 to 4.24 Å and 2 Rb at 4.03 to 4.16 Å"}, "lowest_mixture_of_other_formulas": [{"formula": "Cs2MgPb", "space_group": "Cmcm", "share_of_atoms": 0.75, "formation_energy_eV_per_atom": -0.246, "structure_is_from": "OQMD"}, {"formula": "Rb2MgPb", "space_group": "Cmcm", "share_of_atoms": 0.25, "formation_energy_eV_per_atom": -0.227, "structure_is_from": "OQMD"}], "energy_above_that_mixture_meV_per_atom": 2}, "notes_on_the_results": {"notes": ["With a gap as narrow as this crystal's, r²SCAN can put the wrong valley lowest, as it does in Ge.", "No moments survive from a start with parallel spins.", "The band gap is indirect, from a point near k = (0.39, 0.03, −0.57) to Γ. The least direct gap lies at Γ. Here k is in the reciprocal axes of the conventional cell."]}, "run_times": {"relaxation_and_ground_state": ["The learned potential PET-MAD, first guess at the structure, which DFT may not use (8 atoms): 10 s on 4 vCPUs (AMD EPYC).", "Our DFT code, r²SCAN single point, 4 runs (8 atoms): from 15 s (36 k-points) to 43 s (24 k-points, spin-polarised) on 4 vCPUs (Intel Xeon), summing to 1.7 min.", "Our DFT code, r²SCAN relaxation, 2 runs (8 atoms): 19 s (96 k-points, 2 steps) and 24 s (54 k-points, 7 steps) on 16 vCPUs (Intel Xeon).", "Our DFT code, r²SCAN single point with band energies (8 atoms, 72 k-points, bands at 126 k-points): 19 s on 16 vCPUs (Intel Xeon).", "Our DFT code, r²SCAN single point with band energies, 2 runs (8 atoms, 72 k-points): 29 s (bands at 15 k-points) and 35 s (bands at 21 k-points) on 4 vCPUs (Intel Xeon).", "Our DFT code, r²SCAN+SOC single point with band energies, 2 runs (8 atoms, 36 k-points): 18 s (bands at 14 k-points) and 19 s (with a search for the band edges over many further k-points) on 16 vCPUs (Intel Xeon).", "Together these used 38 vCPU-minutes."]}}